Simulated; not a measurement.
{"formula": "K2LaUS4", "space_group": "P2/m", "property": "relaxed structure and formation energy", "method": {"name": "r²SCAN+rVV10", "program": "dft", "known_error": "On compounds of Pa to Cm in our tests, with or without rVV10, it missed over 50 measured formation enthalpies by 0.07 to 0.08 eV per atom and 147 volumes by 2.2% on average. Its competing phases and elements may have used any of our builds. Put on one zero, their energies agreed within 0.13 meV per atom in nine of ten, but about one magnetic run in fifty ended in another state."}, "notes": ["A learned potential took the relaxation's first steps, and DFT finished it. No distortion of lower symmetry was looked for, except any that an order of spins or orbitals brings, so the crystal may be unstable against one.", "The values with spin–orbit coupling rest on a further run, with no atom moved and the spins started along c. All the others leave it out. With Pa to Cm we haven't tested the coupling's effect on the formation energy against measurement, and it can differ much between functionals and between programs.", "The hull is built from a list of measured and predicted phases of these elements, in the same method. Most of those were relaxed by a learned potential and then loosely by DFT, which in a few left the potential's cell as it was.", "In our tests the cohesive energies of Th to Cm missed by up to 1 eV per atom.", "A label such as K1 counts that element's sites, in the structure's order.", "The formation energy is relative to bcc K, double hcp La, α-U and orthorhombic S₈.", "Our list of phases has no other structure of this formula, so none was compared.", "A partly filled 5f shell has several states in r²SCAN, and a calculation can end in one that is up to 0.1 eV per atom above the lowest, with another gap and another ranking of the magnetic orders.", "The moments on uranium are the spins alone, without the orbital moment, which opposes the spin and is usually as large or larger. The real moments on uranium, and their order, may be quite different, or they may vanish.", "Uranium has no stable isotope, so this crystal is radioactive.", "r²SCAN+rVV10 can choose the wrong magnetic order, or give one to a crystal that really has none."], "caution": "Some of these results are doubtful; see the notes after them.", "structure": {"cell": {"a": 7.292, "b": 4.208, "c": 7.665, "beta": 108.54}, "sites": [["K", "1a", 0, 0, 0], ["K", "1e", 0.5, 0.5, 0], ["La", "1f", 0, 0.5, 0.5], ["U", "1g", 0.5, 0, 0.5], ["S", "2m", 0.2435, 0, 0.7122], ["S", "2n", 0.2704, 0.5, 0.2913]], "relaxed_in": "r²SCAN+rVV10", "before_relaxation": {"source": "a calculated one from the Alexandria database", "space_group": "P2/m", "cell": {"a": 7.261, "b": 4.178, "c": 7.778, "beta": 108.11}, "sites": [["K", "1a", 0, 0, 0], ["K", "1e", 0.5, 0.5, 0], ["La", "1f", 0, 0.5, 0.5], ["U", "1g", 0.5, 0, 0.5], ["S", "2m", 0.2472, 0, 0.7085], ["S", "2n", 0.2765, 0.5, 0.2969]]}}, "values": {"formation_energy_eV_per_atom": -1.986, "energy_above_hull_meV_per_atom": 5, "cohesive_energy_eV_per_atom": 5.03, "band_gap_eV": 0.05, "gap_is_direct": false, "least_direct_gap_eV": 0.08, "density_g_per_cm3": 4.34, "volume_Å3_per_atom": 27.87, "magnetic_order": "ferromagnetic", "kind_of_order_is_decided_in_this_method": false, "net_moment_μB_per_formula_unit": 3.0, "formation_energy_with_spin_orbit_eV_per_atom": -1.971, "band_gap_with_spin_orbit_eV": 0.0, "dimensions_of_bonding": 3, "is_polar": false, "nearest_neighbours_Å": {"U–S": 2.84, "La–S": 2.9, "K–S": 3.19}, "neighbours": {"K1": "6 S at 3.24 Å [KS₆ octahedron, angles 81 to 99°]", "K2": "6 S at 3.19 Å [KS₆ octahedron, angles 81 to 99°]", "La": "6 S (4 at 2.90 and 2 at 2.91 Å) [LaS₆ octahedron, angles 85 to 95°]", "U": "6 S at 2.84 Å [US₆ octahedron, angles 85 to 95°]", "S1": "1 U at 2.84 Å, 2 La at 2.90 Å and 3 K (2 at 3.19 and 1 at 3.24 Å)", "S2": "2 U at 2.84 Å, 1 La at 2.91 Å and 3 K (1 at 3.19 and 2 at 3.24 Å)"}, "lowest_mixture_of_other_formulas": [{"formula": "KLaS2", "space_group": "R-3m", "share_of_atoms": 0.5, "formation_energy_eV_per_atom": -2.205, "structure_is_from": "the Materials Project"}, {"formula": "KUS2", "space_group": "R-3m", "share_of_atoms": 0.5, "formation_energy_eV_per_atom": -1.777, "structure_is_from": "Alexandria"}], "energy_above_that_mixture_meV_per_atom": 5}, "notes_on_the_results": {"notes": ["Through its 6 S, La shares edges with 2 La and 4 U. Through its 6 S, U shares edges with 4 La and 2 U. That count leaves out K.", "The magnetic order is undecided, since the lowest states are too close to rank with confidence.", "The band gap is indirect, from Γ to the zone-boundary point k = (0.5, 0.5, −0.5). Both edges of the gap belong to the majority spin. The least direct gap within one spin lies at Γ. r²SCAN puts the filled 5f levels of uranium too high and the empty ones too low, so the real gap may be much wider than r²SCAN's. Here k is in the reciprocal axes of the conventional cell.", "With spin–orbit coupling it has no gap, as the valence and conduction bands, of both spins together, overlap by at least 0.18 eV."]}, "run_times": {"relaxation_and_ground_state": ["The learned potential PET-OMat, first guess at the structure, which DFT may not use (8 atoms): 9 s on 4 vCPUs (Intel Xeon).", "r²SCAN+rVV10 single point, 2 runs (8 atoms): 15 s (200 k-points, light settings) and 22 s (48 k-points, spin-polarised) on 4 vCPUs (Intel Xeon).", "r²SCAN+rVV10 single point, 12 runs (spin-polarised): from 8 s (8 atoms, 200 k-points, light settings) to 97 s (32 atoms, 112 k-points) on 16 vCPUs, summing to 6.6 min.", "r²SCAN+rVV10 relaxation (8 atoms, 168 k-points, spin-polarised, 6 steps): 3.0 min on 16 vCPUs (Intel Xeon).", "r²SCAN+rVV10 single point, 6 runs (16 atoms, spin-polarised, light settings): from 27 s to 2.9 min (both of those: 120 k-points) on 16 vCPUs, summing to 6.8 min.", "r²SCAN+rVV10 single point with band energies, 3 runs (8 atoms, spin-polarised): from 13 s (120 k-points, bands at 13 k-points) to 46 s (448 k-points, bands at 295 k-points) on 16 vCPUs (Intel Xeon), summing to 93 s.", "r²SCAN+rVV10+SOC single point with band energies (8 atoms, 120 k-points, bands at 13 k-points): 4.7 min on 16 vCPUs (Intel Xeon).", "Together these used 6.1 vCPU-hours."]}}